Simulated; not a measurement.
{"series": "Loss of Et from InEtₙ as a radical, in the gas", "what_changes": "the number of ligands, n", "about": "These values are gathered from the members' own records, and the series may have further members that aren't given here. A pair of members is compared in the methods that have both. The methods disagree on it if two put it in opposite orders, each by more than any stated margin, and it's otherwise too close to tell if one is within that margin. Signs are counted likewise. A percentage is null where the mean size is within the margin. Agreement between methods doesn't show that they're right.", "quantities": [{"quantity": "the reaction's enthalpy at 298 K, in kJ/mol", "methods_and_checks": ["Single points, in Gaussian bases, on PBE0-D3(BJ) structures, with shared vibrational and spin–orbit terms. CCSD(T) is in a triple-zeta basis, with MP2's correction to quadruple zeta. A member may never have been made. The check that follows covers only the members that are marked as within it. On 36 measured main-group bond enthalpies (nearly all to H, halogens or alkyls, and none of them to Ga or In), ωB97M-V is off by a mean of 10 kJ/mol (3.1%), and passes the marks that were set beforehand."], "members": [{"member": "InEt3", "ωB97M-V": 242.4, "PBE0-D3(BJ)": 226.5, "r²SCAN-D4": 208.2, "ωB97M(2)": 244.6, "CCSD(T)": 241.6}, {"member": "InEt2", "ωB97M-V": 94.6, "PBE0-D3(BJ)": 93.9, "r²SCAN-D4": 90.7, "ωB97M(2)": 95.8, "CCSD(T)": 85.5}, {"member": "InEt", "note": "In has a degenerate ground state, whose spin–orbit lowering (about 19 kJ/mol to first order) is treated only roughly, and may be missed in part or wholly. Every method shares that error.", "ωB97M-V": 188.6, "PBE0-D3(BJ)": 181.7, "r²SCAN-D4": 169.2, "ωB97M(2)": 192.0, "CCSD(T)": 189.8}], "agreement": {"margin": 4.0, "all methods": {"on_each_member's_sign": {"agree": 3, "disagree": 0}, "on_each_pair's_order": {"agree": 3, "disagree": 0}}, "PBE0-D3(BJ) against ωB97M-V": {"on_each_member's_sign": {"agree": 3, "disagree": 0}, "on_each_pair's_order": {"agree": 3, "disagree": 0}, "mean_difference": -7.83, "mean_absolute_difference_as_percent_of_the_mean_size": 4.5, "mean_absolute_difference_in_changes_between_members_as_percent_of_their_mean_size": 10.3}, "r²SCAN-D4 against ωB97M-V": {"on_each_member's_sign": {"agree": 3, "disagree": 0}, "on_each_pair's_order": {"agree": 3, "disagree": 0}, "mean_difference": -19.2, "mean_absolute_difference_as_percent_of_the_mean_size": 10.9, "mean_absolute_difference_in_changes_between_members_as_percent_of_their_mean_size": 20.5}, "ωB97M(2) against ωB97M-V": {"on_each_member's_sign": {"agree": 3, "disagree": 0}, "on_each_pair's_order": {"agree": 3, "disagree": 0}, "mean_difference": 2.27, "mean_absolute_difference_as_percent_of_the_mean_size": 1.3, "mean_absolute_difference_in_changes_between_members_as_percent_of_their_mean_size": 1.5}, "CCSD(T) against ωB97M-V": {"on_each_member's_sign": {"agree": 3, "disagree": 0}, "on_each_pair's_order": {"agree": 3, "disagree": 0}, "mean_difference": -2.9, "mean_absolute_difference_as_percent_of_the_mean_size": 2.1, "mean_absolute_difference_in_changes_between_members_as_percent_of_their_mean_size": 7.0}}}, {"quantity": "the length of the bond that breaks, in Å", "methods_and_checks": ["Relaxed in PBE0-D3(BJ), in the DFT code. On 33 measured gas-phase bond lengths, PBE0-D3(BJ) is off by a mean of 0.009 Å (0.5%), and passes the marks that were set beforehand."], "members": [{"member": "InEt3", "PBE0-D3(BJ)": 2.179}, {"member": "InEt2", "PBE0-D3(BJ)": 2.22}, {"member": "InEt", "PBE0-D3(BJ)": 2.249}]}]}